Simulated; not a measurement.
{"property": "migration barrier, by several methods", "host": "ZnTe", "host_structure": "zinc-blende", "defect": "interstitial B", "charge": -1, "unpaired_electrons": 0, "definition": "The highest point of the lowest path that was found on which the guest can travel without end in at least one direction, counted from the defect's lowest form (a form is a relaxed local minimum), at a fixed charge and spin. As for diffusion in equilibrium, the path needn't pass through that form, though a guest that starts there has to get out of it first. The guest may take a host atom's site while that atom stays beside it (within 3.3 Å for the lowest form, unless the path has a lower one, and about 4.7 Å on the way, or 0.3 Å more in the larger cell). It leaves out the energy to form the defect, and any trapping at others. That path is r²SCAN's, for travel in all three dimensions. A rough first look in r²SCAN tried the charges +3, +1 and −1. This one was taken as the lowest of those over part of the gap. It needn't be the stable one at a given Fermi level.", "in_every_method": "The structures are r²SCAN's, in fixed supercells on the host's r²SCAN lattice, and the other methods' values are at those. A method shares the doubts of those that it builds on. There is no zero-point, thermal or spin–orbit term, and the two functionals have no added dispersion term. The values are for supercells with no spin polarisation, and a state with opposite moments on two parts of the defect can be lower. A charged cell has a uniform background, and no correction, which would nearly cancel in a barrier.", "check_against_measurements": "Only the two functionals were set against measurements of anything like this defect. The search can miss a lower form or path, which no later method would mend, and a measured barrier can include trapping or be along a harder direction.", "methods": [{"method": "r²SCAN", "program": "dft", "how": "Plane-wave PAW DFT, on the host's r²SCAN lattice, with the supercell fixed and all atoms free. Forms were relaxed from many starts and joined by climbing-image elastic bands, in r²SCAN at 420 eV, in 64 sites with 2×2×2 k-points. The search then went on from its low forms and hops in 128 sites with one mean-value k-point. In all it took 95 relaxations and 72 bands in r²SCAN. r²SCAN's barrier is from single points on the deciding structures, at 520 eV with 2×2×2 k-points. Those runs were made earlier, and aren't among the times below.", "known_error": "It missed 10 loosely measured barriers of interstitials, most in nitrides, by 0.43 eV on average (at worst 1.15 too low).", "barrier_eV": 0.68}, {"method": "HSE06", "program": "dft", "how": "r²SCAN's value, plus the change from r²SCAN to HSE06 in self-consistent single points, in 64 sites at 520 eV with 2×2×2 k-points.", "known_error": "With its own structures it did about as well as r²SCAN on those.", "barrier_eV": 0.79}, {"method": "RPA+ on r²SCAN's orbitals", "program": "dft", "how": "r²SCAN's value, plus the change from r²SCAN to exact exchange with random-phase correlation and a local short-range correction, evaluated once on r²SCAN's orbitals. That is for the whole cell of 64 sites at 500 eV, without the cores' correlation, at the one k-point (½, ½, 0).", "known_error": "It wasn't checked on this sort of defect, and was no nearer than r²SCAN to other guests' measured barriers. Another k-point moved its change by up to 0.24 eV in a test with a small gap, and by 0.03 or less in four others.", "barrier_eV": 0.76, "each_run_with_its_scf": ["40.3 minutes on 32 vCPUs, with 30 GiB", "43.0 minutes on 32 vCPUs, with 29 GiB"]}, {"method": "RPA+ on HSE06's orbitals", "program": "dft", "how": "HSE06's value, plus the change from HSE06 to exact exchange with random-phase correlation and a local short-range correction, evaluated once on HSE06's orbitals. That is for the whole cell of 64 sites at 500 eV, without the cores' correlation, at the one k-point (½, ½, 0).", "known_error": "It wasn't checked on this sort of defect, and was no nearer than r²SCAN to other guests' measured barriers. Other k-points moved its change by up to 0.05 eV in five hops in Si and Ge.", "barrier_eV": 0.75, "each_run_with_its_scf": ["58.9 minutes on 32 vCPUs, with 38 GiB", "63.9 minutes on 32 vCPUs, with 38 GiB"]}, {"method": "CCSD(T) embedded in RPA+", "program": "dft", "how": "The value in RPA+ on HSE06's orbitals, plus the change when coupled cluster with singles, doubles and perturbative triples replaces it for a region around the defect, in the same cell and at the same k-point. It keeps about 8 to 11 virtual natural orbitals for each occupied one, with an MP2 correction for more. The rest of the crystal stays in RPA+.", "known_error": "It wasn't checked on this sort of defect, and was no nearer than r²SCAN to other guests' measured barriers. A larger region or more virtual orbitals moved it by up to 0.03 eV in five simple closed-shell hops.", "why_null": "It wasn't run, since a region of whole shells, with all the nearest neighbours of the atoms that change, would have over about 48 occupied orbitals, the limit that was set for these machines' memory.", "barrier_eV": null}], "structures": {"about": "r²SCAN's places in the smaller cell, in Å, of the atoms near the change, at the minimum and then at the saddle, where like atoms are paired by nearness. The saddle needn't lie beside the minimum, so the arrows needn't show a single hop, and an atom's periodic image may be nearer to the guest than the place that is shown.", "unit_cell_ang": [[6.114, 0.0, 0.0], [0.0, 6.114, 0.0], [0.0, 0.0, 6.114]], "supercell_ang": [[0.0, 0.0, 12.228], [12.228, 0.0, 0.0], [0.0, 12.228, 0.0]], "atoms": ["B 0.00 0.00 0.00 → -0.43 1.95 1.04", "Zn 0.41 1.90 -0.42 → 0.65 0.87 -0.29", "Zn 0.53 4.26 2.64 → 0.95 3.33 1.70", "Te -1.26 3.03 1.24 → -1.91 3.42 1.59", "Zn -1.45 0.27 1.44 → -1.80 0.56 1.69", "Te 1.92 -0.80 0.95 → 2.20 -0.68 1.09", "Te -0.96 -0.80 -1.92 → -0.95 -0.49 -2.01", "Te 2.13 2.76 -2.14 → 2.01 2.47 -2.01", "Zn -2.66 4.27 -0.54 → -2.82 4.34 -0.70", "Te 2.08 5.66 1.03 → 2.06 5.56 0.94", "Te -1.06 5.65 4.20 → -0.94 5.61 4.13", "Te 2.01 2.53 4.02 → 2.05 2.52 4.00"]}, "run_times": ["r²SCAN single point, in the DFT code, 2 runs (65 atoms): 34 to 39 s each on 16 vCPUs (AMD EPYC).", "HSE06 single point, in the DFT code, 2 runs (65 atoms): 297 to 312 s each on 16 vCPUs (AMD EPYC).", "RPA+ single point on r²SCAN's orbitals, in the DFT code, 2 runs (65 atoms): 2,420 to 2,580 s each on 32 vCPUs (AMD EPYC).", "RPA+ single point on HSE06's orbitals, in the DFT code, 2 runs (65 atoms): 3,537 to 3,833 s each on 32 vCPUs (AMD EPYC)."]}